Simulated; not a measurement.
{"formula": "Ti4C3N", "space_group": "R-3m", "property": "optical response and colour of a metal", "method": {"name": "r²SCAN", "program": "dft", "known_error": "In our tests on 21 metals, its reflectance near 633 nm missed the measured one by 4 percentage points in the median, but by 19 to 28 in copper, TiN and AuAl₂, and in an earlier test by 38 in VN."}, "notes": ["The spectrum is that of independent particles, without local fields or spin–orbit coupling. The free electrons' damping isn't calculated, but taken as 0.1 eV. The transitions between bands are smeared by 0.1 eV, and their lifetimes, which would smooth peaks and dips, are left out.", "A reflectance is a flat surface's at normal incidence, and the colour is that of its mirror reflection in daylight. They and ε are means over polarisations. The film is free-standing and has that mean ε, and the sunlight is AM1.5G. The sphere is far smaller than the wavelength, and a value for a range is a mean over photon energy.", "The lowest plasmon is taken as the first energy at which ε₁ rises through zero with an ε₂ under 2, or under 5 if that zero is sharp. The strongest peak of energy loss can lie far higher. Over 8 eV ε₁ often grazes zero, so the plasmon can be many eV wide, and another zero could have counted. Its energy hasn't been tested against measurement."], "structure": {"cell": {"a": 3.044, "c": 29.805}, "sites": [["Ti", "6c", 0, 0, 0.1241], ["Ti", "6c", 0, 0, 0.3746], ["C", "3a", 0, 0, 0], ["C", "6c", 0, 0, 0.2487], ["N", "3b", 0, 0, 0.5]], "relaxed_in": "r²SCAN", "starting_structure": "a calculated one from the Materials Project"}, "values": {"unscreened_plasma_energy_of_free_electrons_eV": 4.42, "least_unscreened_plasma_energy_over_polarisations_eV": 3.5, "polarisation_of_plasmon_and_onset": "across c", "lowest_plasmon_eV": 12.18, "interband_onset_eV": null, "reflectance_percent": {"450 nm": 45, "550 nm": 43, "633 nm": 37, "650 nm": 37}, "permittivity_at_633_nm": {"ε1": 10, "ε2": 9.8}, "interband_ε2": {"0.5 eV": 43, "0.75 eV": 26, "1 eV": 15, "1.25 eV": 10, "1.5 eV": 8.9, "2 eV": 9.7, "3 eV": 16, "5 eV": 11}, "colour_CIELAB": {"L*": 71, "a*": -4, "b*": -3, "C*": 5}, "sunlight_absorbed_by_an_opaque_piece_percent": 52, "daylight_through_a_10_nm_film_percent": 30, "width_of_hyperbolic_range_eV": 0.0, "absorption_of_a_small_sphere_in_water_um2_per_um3": {"400 to 700 nm": 9.9, "700 to 1350 nm": 9.4}, "mean_interband_ε2_from_800_to_2500_nm": 19}, "ground_state": {"method": "r²SCAN", "program": "dft", "energy_above_hull_meV_per_atom": 6, "magnetic_order": "none"}, "notes_on_the_results": {"notes": ["The free electrons' plasma energy is 4.42 eV (4.8 across c and 3.5 along c). The plasmon is given for light polarised across c, where the crystal conducts best. That polarisation's ε₁ first rises through zero at 1.27 eV, but with an ε₂ of 10 that is too damped to count as a plasmon. The lowest zero that is sharp, or has little loss, is the plasmon at 12.18 eV.", "Up to 8 eV, the mean ε₂ of the transitions between bands has local peaks of 45 at 0.5 eV and 18 at 3.2 eV. For light polarised across c, the ε₂ of the transitions between bands is already over 1 at 0.3 eV, the lowest energy that is looked at, so no onset is given. A clear window, in which it stays under 1 just above the plasmon, is looked for only where the plasmon lies under 5 eV.", "Between 0.5 and 5 eV, a small sphere of it in water absorbs with its most prominent peak at 1.29 eV, where its cross-section for each volume is 12 μm² per μm³ and ε is 0.48 + 10i for the polarisation that absorbs most. By 5 eV that cross-section has risen further, to 41. The sphere's plasmon needs ε₁ near −3.5 and a small ε₂.", "From 5.54 eV to 5.67 eV, ε₁ is negative for one polarisation and positive for another, and that is the widest of several such stretches. But to count as hyperbolic it has to be larger in size than ε₂ in both, and no such range is 0.05 eV wide. Within that stretch it comes nearest at 5.62 eV, where ε is −0.50 + 11i across c and 0.46 + 11i along c."]}, "run_times": {"this_property": ["r²SCAN single point with independent-particle optics (8 atoms, 784 k-points, 48 empty bands): 15 min on 4 vCPUs (AMD EPYC)."]}}